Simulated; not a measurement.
{"formula": "CaPa2Se6", "space_group": "C2/m", "property": "orbital make-up of the electronic states", "method": {"name": "r²SCAN+rVV10, with Löwdin's projections of the states", "program": "our DFT code", "known_error": "In our tests on 61 crystals, our DFT code and VASP agreed within 0.05 eV on a centre and 1 point on a share nine times in ten, but another choice of orbitals often changes a share by 10 to 60% of itself, and typically moves a centre by 0.1 eV, or by 0.3 for an early metal's d and 0.7 for a metal's p."}, "notes": ["Our DFT code projects the states on free atoms' orbitals, made orthogonal by Löwdin's method, and our own script averages over energy, so counts and shares are approximate.", "A shell's centre is the mean energy of the middle 80% of its filled states, over all its element's atoms, and its marks are the means around their 10% and 90% points. Its count includes its share of the bonds, so a formally empty shell has one too.", "Energies are from the valence-band top, and states are counted down to −12 eV, or −17 for Pa 6d and Se 4p. A shell may have gaps between its marks, so its centre is a mean and needn't be a level. Weight in a distant band can pull a mark far out, and the centre too.", "In reality the 5f states of Pa are much changed by spin–orbit coupling and by correlation, which are left out, so their figures are only a rough guide.", "The shares of the highest filled and the lowest empty state are means over any states that are degenerate with them. Those within 0.3 eV can differ, since a flatter band nearby can outweigh that state.", "The rest of the states lies in shells that aren't named, such as most elements' outer s, or in no orbital, as between the atoms. Most metals' empty p shells aren't projected on, so their neighbours' counts and shares take in part of that weight.", "The empty d shell of Ca is projected on for the shares, and not for the counts.", "The d shells of Ca and Pa are wide enough to take in part of the neighbours' states, so their weight in the filled states can be too high.", "These states are calculated without spin–orbit coupling, which would split Se 4p.", "The remaining notes are on the crystal's structure and ground state.", "Few compounds of Pa have been made, so a missing competing phase is likelier than usual.", "The gap in r²SCAN+rVV10 is typically 20 to 30% too narrow, by our tests.", "With spin–orbit coupling a gap in r²SCAN+rVV10 is usually too narrow, so it needn't be nearer the real one than the gap without."], "structure": {"cell": {"a": 7.251, "b": 12.308, "c": 7.287, "beta": 114.87}, "sites": [["Ca", "2a", 0, 0, 0], ["Pa", "4h", 0, 0.1684, 0.5], ["Se", "4i", 0.2254, 0, 0.7467], ["Se", "8j", 0.2224, 0.1782, 0.2711]], "relaxed_in": "r²SCAN+rVV10", "starting_structure": "a calculated one from the Alexandria database"}, "values": {"filled_shells": {"Pa 6d": {"electrons_per_atom": 2.8, "centre_eV": null, "lower_mark_eV": null, "upper_mark_eV": -1.2}, "Pa 5f": {"electrons_per_atom": 1.7, "centre_eV": -0.92, "lower_mark_eV": -2.6, "upper_mark_eV": -0.4}, "Se 4p": {"electrons_per_atom": 4.4, "centre_eV": -1.5, "lower_mark_eV": -2.8, "upper_mark_eV": -0.4}}, "shares_within_0.3_eV_of_the_valence_band_top_percent": {"Se 4p": 80, "Pa 5f": 13, "Pa 6d": 4, "Ca 3d": 1, "the rest": 2}, "shares_within_0.3_eV_of_the_conduction_band_bottom_percent": {"Pa 5f": 93, "Pa 6d": 3, "Se 4p": 2, "Ca 3d": 1, "the rest": 1}, "shares_of_the_highest_filled_state_percent": {"Se 4p": 84, "Pa 5f": 12, "Pa 6d": 2, "the rest": 2}, "shares_of_the_lowest_empty_state_percent": {"Pa 5f": 98, "Ca 3d": 1}}, "ground_state": {"method": "r²SCAN+rVV10", "program": "our DFT code", "energy_above_hull_meV_per_atom": 61, "magnetic_order": "none"}, "notes_on_the_results": {"notes": ["Part of Pa 6d lies far down, among the s bands, which pull its lower mark down to −11.7 eV, and can pull its centre too, which comes out at −3.41 eV, so neither is given as a value.", "The remaining notes are on the crystal's structure and ground state.", "Another structure of this formula, one built by analogy with a form of InPa₂Se₆, in space group C2/m too but with its atoms arranged differently, lies 51 meV per atom below the crystal."]}, "run_times": {"this_property": ["Our DFT code, r²SCAN+rVV10 single point with density of states, 2 runs (9 atoms, 100 k-points, 900-point k-mesh for the density of states): 48 to 56 s each on 16 vCPUs (Intel Xeon).", "Of these, the runs added for the analysis of the shells (methods run: r²SCAN+rVV10) used 13 vCPU-minutes.", "Of these, the runs added for the analysis of the band edges (methods run: r²SCAN+rVV10) used 15 vCPU-minutes.", "A calculation may also rest on runs that weren't added for it."]}}